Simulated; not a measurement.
{"formula": "C17H11Cl3N2O3", "space_group": "P-1", "property": "orbital make-up of the electronic states", "method": {"name": "r²SCAN+rVV10, with Löwdin's projections of the states", "program": "our DFT code", "known_error": "In our tests on 61 crystals, our DFT code and VASP agreed within 0.05 eV on a centre and 1 point on a share nine times in ten, but another choice of orbitals often changes a share by 10 to 60% of itself, and typically moves a centre by 0.1 eV, or by 0.3 for an early metal's d and 0.7 for a metal's p."}, "notes": ["Our DFT code projects the states on free atoms' orbitals, made orthogonal by Löwdin's method, and our own script averages over energy, so counts and shares are approximate.", "A shell's centre is the mean energy of the middle 80% of its filled states, over all its element's atoms, and its marks are the means around their 10% and 90% points. Its count includes its share of the bonds, so a formally empty shell has one too.", "Energies are from the valence-band top, and states are counted down to −12 eV. A shell may have gaps between its marks, so its centre is a mean and needn't be a level. Weight in a distant band can pull a mark far out, and the centre too.", "The shares of the highest filled and the lowest empty state are means over any states that are degenerate with them. Those within 0.3 eV can differ, since a flatter band nearby can outweigh that state.", "The rest of the states lies in shells that aren't named, such as most elements' outer s, or in no orbital, as between the atoms.", "The remaining notes are on the crystal's structure and ground state.", "In a crystal of molecules, the gap in r²SCAN+rVV10 was typically 35 to 45% narrower than by G₀W₀ in our tests."], "caution": "Some of these results are doubtful; see the notes after them.", "structure": {"cell": {"a": 6.564, "b": 8.502, "c": 14.375, "alpha": 89.49, "beta": 94.26, "gamma": 100.55}, "sites": [["C", "2i", 0.0186, 0.0699, 0.3186], ["C", "2i", 0.0325, 0.5749, 0.8455], ["C", "2i", 0.0356, 0.5075, 0.2383], ["C", "2i", 0.0373, 0.3341, 0.6232], ["C", "2i", 0.0587, 0.769, 0.557], ["C", "2i", 0.0873, 0.3255, 0.1188], ["C", "2i", 0.0907, 0.3879, 0.7232], ["C", "2i", 0.1109, 0.8392, 0.6453], ["C", "2i", 0.1236, 0.2076, 0.4952], ["C", "2i", 0.197, 0.6786, 0.5162], ["C", "2i", 0.2034, 0.0504, 0.369], ["C", "2i", 0.2246, 0.4914, 0.2854], ["C", "2i", 0.2556, 0.1177, 0.4564], ["C", "2i", 0.2755, 0.3087, 0.1663], ["C", "2i", 0.3095, 0.591, 0.37], ["C", "2i", 0.3448, 0.3918, 0.2487], ["C", "2i", 0.4443, 0.8174, 0.1281], ["H", "2i", 0.0231, 0.9873, 0.7488], ["H", "2i", 0.0359, 0.2611, 0.054], ["H", "2i", 0.179, 0.5586, 0.8806], ["H", "2i", 0.2543, 0.8227, 0.6833], ["H", "2i", 0.304, 0.9787, 0.3398], ["H", "2i", 0.368, 0.2291, 0.1388], ["H", "2i", 0.3958, 0.102, 0.4971], ["H", "2i", 0.3974, 0.5243, 0.4183], ["H", "2i", 0.4173, 0.267, 0.6359], ["H", "2i", 0.4694, 0.7632, 0.1958], ["H", "2i", 0.4903, 0.3783, 0.286], ["O", "2i", 0.2374, 0.3451, 0.7666], ["O", "2i", 0.3522, 0.6424, 0.5569], ["O", "2i", 0.4342, 0.7349, 0.3436], ["N", "2i", 0.1428, 0.6363, 0.4219], ["N", "2i", 0.1709, 0.2658, 0.5845], ["Cl", "2i", 0.1935, 0.8695, 0.1214], ["Cl", "2i", 0.3609, 0.0087, 0.8795], ["Cl", "2i", 0.4617, 0.6783, 0.0399]], "relaxed_in": "r²SCAN+rVV10", "starting_structure": "a measured one from the Crystallography Open Database"}, "values": {"filled_shells": {"C 2p": {"electrons_per_atom": 2.6, "centre_eV": -5.09, "lower_mark_eV": -9.5, "upper_mark_eV": -1.1}, "H 1s": {"electrons_per_atom": 0.7, "centre_eV": -5.8, "lower_mark_eV": -9.9, "upper_mark_eV": -2.9}, "O 2p": {"electrons_per_atom": 4.6, "centre_eV": -3.47, "lower_mark_eV": -7.3, "upper_mark_eV": -0.8}, "N 2p": {"electrons_per_atom": 3.3, "centre_eV": -4.85, "lower_mark_eV": -10.0, "upper_mark_eV": -1.2}, "Cl 3p": {"electrons_per_atom": 5.1, "centre_eV": -3.14, "lower_mark_eV": -6.6, "upper_mark_eV": -1.7}}, "shares_within_0.3_eV_of_the_valence_band_top_percent": {"C 2p": 58, "N 2p": 22, "O 2p": 18, "the rest": 1}, "shares_within_0.3_eV_of_the_conduction_band_bottom_percent": {"C 2p": 62, "O 2p": 20, "N 2p": 14, "the rest": 3}, "shares_of_the_highest_filled_state_percent": {"C 2p": 57, "N 2p": 24, "O 2p": 18, "the rest": 1}, "shares_of_the_lowest_empty_state_percent": {"C 2p": 63, "O 2p": 21, "N 2p": 13, "the rest": 3}}, "ground_state": {"method": "r²SCAN+rVV10", "program": "our DFT code", "energy_above_hull_meV_per_atom": 299, "magnetic_order": "none"}, "notes_on_the_results": {"notes": ["What a shell has below the lowest energy that is counted, as in the 2s bands of N, O and F, is left out, so its count can be short. That limit may run through a band here, so the marks and centres of N 2p may depend on it."]}, "run_times": {"this_property": ["Our DFT code, r²SCAN+rVV10 single point with density of states (72 atoms, 36 k-points, 252-point k-mesh for the density of states): 5.0 min on 16 vCPUs (Intel Xeon)."]}}